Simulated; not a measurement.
{"formula": "CoGa2S4", "space_group": "I-4", "property": "quasiparticle band gap", "method": {"name": "G₀W₀ from r²SCAN, without phonons or spin–orbit coupling, but for the values that name the coupling", "program": "VASP 6.6.1", "known_error": "In our tests on 16 magnetic insulators of 3d metals, G₀W₀ from r²SCAN missed the measured gap, mostly an optical one, by 0.35 eV on average and by 1.1 at worst, and was usually too narrow."}, "notes": ["Whether the gap is direct is judged in the zone of the magnetic cell, which is twice as large as the crystal's primitive cell and folds its bands.", "VASP gives the quasiparticle levels, in the ground state's magnetic order, and our own scripts extrapolate them in k-points and basis and interpolate them between k-points.", "The remaining notes are on the crystal's structure and ground state.", "r²SCAN can choose the wrong magnetic order, or give one to a crystal that really has none."], "values": {"band_gap_eV": 2.46, "gap_type": "indirect", "least_direct_gap_eV": 2.65, "numerical_error_eV": 0.18, "band_gap_with_spin_orbit_eV": 2.45, "band_gap_in_r²SCAN_eV": 1.62, "quasiparticle_weight_at_valence_top": 0.68, "quasiparticle_weight_at_conduction_bottom": 0.67}, "structure": {"cell": {"a": 5.275, "c": 10.401}, "sites": [["Co", "2a", 0, 0, 0], ["Ga", "2b", 0, 0, 0.5], ["Ga", "2c", 0, 0.5, 0.25], ["S", "8g", 0.2452, 0.2546, 0.872]], "relaxed_in": "r²SCAN", "starting_structure": "a calculated one from the Materials Project"}, "ground_state": {"method": "r²SCAN", "program": "our DFT code", "energy_above_hull_meV_per_atom": 0, "band_gap_eV": 1.6, "magnetic_order": "antiferromagnetic"}, "notes_on_the_results": {"notes": ["By their charge within the atoms' spheres, the states at the top are 49% Co d and 25% S p, and those at the bottom 59% Co d. In these runs r²SCAN's own gap is 1.62 eV. The electrons' permittivity ε∞, in the RPA on r²SCAN's orbitals, is 6.0 on the finest mesh. The quasiparticles' weights Z are 0.68 at the top and 0.67 at the bottom.", "Convergence: meshes of 4 and 8 k-points, with the screening and the empty bands cut off at 100 eV, put the two edge states 2.71 eV apart. Extrapolating the mesh changes that by +0.01 eV, and extrapolating the basis by −0.25 eV. These steps are numerical, and only their sum is G₀W₀'s gap. The basis's effect was found on a coarse mesh, in the chemical cell with parallel spins, with cutoffs of up to 380 eV, and carried to these states by a fit on their orbitals. The gap's numerical error is about ±0.18 eV, mostly from the basis.", "With spin–orbit coupling and the spins along c, the gap is 2.45 eV. The shifts are those of like states in self-consistent r²SCAN+U, at the edges' k-points and others near them in energy. That run has a U of 4 eV, starts from the collinear filling of the d orbitals, and tries no other."]}, "run_times": {"this_property": ["Our DFT code, r²SCAN single point with band energies (14 atoms, 128 k-points, bands at 1 k-point, spin-polarised): 15 s on 16 vCPUs (AMD EPYC)."]}}